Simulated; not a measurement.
{"formula": "MgHg3Te4", "space_group": "P-43m", "property": "point defect", "of": {"defect": "interstitial Te"}, "method": {"name": "HSE06 supercell at one k-point, with the atoms held where r²SCAN+rVV10 left them after a search in PBEsol, and corrected for its size", "program": "VASP 6.6.1, with our DFT code for the band gap and the permittivities, and pydefect 0.10.1 for the correction", "known_error": "This sort of defect wasn't checked systematically, but donors' levels deeper than 0.1 eV were 0.3 eV from measured ones on average, and anion vacancies' 0.5 eV."}, "notes": ["Charges from +4 to −2 were calculated, in a supercell of 48 atoms whose images lie 11.3 Å apart. There, at one mean-value k-point, away from Γ, VASP relaxed 23 defect structures with PBEsol, and then, with r²SCAN+rVV10, the best at each charge that the defect held. A relaxation stops, often at its first step in the second functional, once it is predicted to gain under 4 meV more in the first or 8 meV in the second, and that gain is counted. One that runs out of steps may have up to 50 meV left. The size correction (after Kumagai and Oba) uses a static permittivity of 16.8, from our DFT code's perturbation theory with r²SCAN. That functional gives this crystal a direct gap of only 0.40 eV, so the permittivity is a rough one, from a coarse k-mesh that avoids the points of high symmetry.", "Only its likeliest places were calculated, so a lower one may have been missed. Only the nearest neighbours are listed, so longer bonds may be left out.", "The remaining notes are on the crystal's structure and ground state.", "The ground state's two gaps alone don't show whether spin–orbit coupling has inverted the bands.", "With spin–orbit coupling a gap in r²SCAN+rVV10 is usually too narrow, unless the bands are inverted, so it needn't be nearer the real one than the gap without."], "caution": "Some of these results are doubtful; see the notes after them.", "structure": {"cell": {"a": 6.504}, "sites": [["Mg", "1a", 0, 0, 0], ["Hg", "3c", 0, 0.5, 0.5], ["Te", "4e", 0.2473, 0.2473, 0.2473]], "relaxed_in": "r²SCAN+rVV10", "starting_structure": "a calculated one, made by putting other elements into a structure from the Materials Project or the Crystallography Open Database and relaxing it with the learned potential PET-OMat"}, "values": {"host_band_gap_eV": 0.77, "stable_charges": [2, 0], "transition_levels": [{"charges": "+2/0", "above_valence_band_eV": 0.33, "below_conduction_band_eV": 0.44}]}, "ground_state": {"method": "r²SCAN+rVV10", "program": "our DFT code", "energy_above_hull_meV_per_atom": 13, "magnetic_order": "none"}, "notes_on_the_results": {"notes": ["VASP then ran HSE06 on four of the defect's structures and on the perfect cell, with the atoms held. Those are the states that were stable in r²SCAN or might become so, and the hybrid hasn't tested any other charge. The valence-band top is the perfect cell's highest level, moved by r²SCAN's step from its k-point to the true top, and the gap of 0.8 eV is HSE06's by our DFT code. These values leave out spin–orbit coupling, which narrows the ground state's gap by 0.24 eV.", "As the Fermi level rises through the gap, the defect's charge goes from +2 to 0. (+2/0) lies 0.33 eV above the valence-band top and 0.44 eV below the conduction-band bottom. It takes more than one electron at once (negative U), and there the charge +1 lies 0.16 eV higher. No negative state was found to be stable in the gap.", "Counting from the valence-band top, the study from r²SCAN+rVV10's energies, in the same gap, has (+2/0) at 0.32 eV.", "At a charge of 0, it has 1 Hg at 2.73 Å, 2 Te at 2.84 to 3.14 Å and 1 Mg at 2.92 Å, and one Te atom has moved 1.2 Å away from it. At a charge of +2, it has 2 Te at 2.79 Å and 1 Hg at 2.98 Å, and one Hg atom has moved 1.7 Å away from it.", "Another form of this crystal is 1 meV per atom lower, so this one may be unstable to a distortion that this supercell can't hold.", "The remaining notes are on the crystal's structure and ground state.", "In r²SCAN+rVV10, a gap as narrow as this crystal's is often half the real one, or less."]}, "run_times": {"this_property": ["Our DFT code, r²SCAN single point, 2 runs (8 atoms): 5 s (32 k-points) and 10 s (128 k-points) on 4 vCPUs (Intel Xeon 6975P-C).", "Our DFT code, r²SCAN single point with band energies, 3 runs (8 atoms, 5×5×5 k-mesh): from 7 s (bands at 4 k-points) to 26 s (bands at 36 k-points) on 4 vCPUs, summing to 45 s.", "Our DFT code, HSE06 single point with band energies (8 atoms, 54 k-points, bands at 1 k-point): 41 s on 16 vCPUs (AMD EPYC).", "Our DFT code, r²SCAN DFPT permittivity and Born charges with their ground state (8 atoms, 32 k-points): 5.0 min on 4 vCPUs (Intel Xeon 6975P-C).", "Our DFT code, r²SCAN DFPT Γ-point phonons with their ground state (8 atoms, 32 k-points): 13 min on 4 vCPUs (Intel Xeon 6975P-C).", "pydefect, finite-size charge corrections, 27 runs: 2 to 3 s each on 4 vCPUs (AMD EPYC), summing to 69 s.", "Its runs, timed or not, include those on the perfect crystal, and the semilocal search for the defect's structures."]}}